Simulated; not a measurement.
{"formula": "Rb7Au4Br", "space_group": "Cm", "property": "electric field gradients and quadrupole couplings", "method": {"name": "r²SCAN", "program": "dft", "known_error": "These runs use's own PAW data, which differ from the ground state's."}, "notes": ["The gradients are for atoms at rest. Vzz is the tensor's principal value of largest size. A coupling is the size of eQVzz/h, for the isotope's tabulated quadrupole moment Q (Stone, IAEA, INDC(NDS)-0833, 2021). A site's number counts its element's sites in the structure's order.", "Spin–orbit coupling is left out, which can move the gradients at and beside Au. In our tests it moved some heavy elements' by next to nothing, and Bi's in Bi₂Se₃ by over half."], "caution": "Some of these results are doubtful; see the notes after them.", "structure": {"cell": {"a": 16.513, "b": 4.7, "c": 14.515, "beta": 105.9}, "sites": [["Rb", "2a", 0, 0, 0], ["Rb", "2a", 0.0599, 0, 0.2981], ["Rb", "2a", 0.2608, 0, 0.8882], ["Rb", "2a", 0.3753, 0, 0.3994], ["Rb", "2a", 0.4757, 0, 0.7031], ["Rb", "2a", 0.6833, 0, 0.5785], ["Rb", "2a", 0.761, 0, 0.1459], ["Au", "2a", 0.0213, 0, 0.5341], ["Au", "2a", 0.4149, 0, 0.1368], ["Au", "2a", 0.6212, 0, 0.9226], ["Au", "2a", 0.7179, 0, 0.3617], ["Br", "2a", 0.8537, 0, 0.7767]], "relaxed_in": "r²SCAN", "starting_structure": "a calculated one from the Alexandria database"}, "values": {"sites": {"Rb1": {"Vzz_1e21_V_per_m2": 1.88, "asymmetry": 0.66, "isotope": "87Rb", "quadrupole_coupling_size_MHz": 6.07, "highest_NQR_line_MHz": 3.24}, "Rb2": {"Vzz_1e21_V_per_m2": 2.37, "asymmetry": 0.43, "isotope": "87Rb", "quadrupole_coupling_size_MHz": 7.64, "highest_NQR_line_MHz": 3.94}, "Rb3": {"Vzz_1e21_V_per_m2": 3.21, "asymmetry": 0.38, "isotope": "87Rb", "quadrupole_coupling_size_MHz": 10.4, "highest_NQR_line_MHz": 5.31}, "Rb4": {"Vzz_1e21_V_per_m2": 3.57, "asymmetry": 0.15, "isotope": "87Rb", "quadrupole_coupling_size_MHz": 11.5, "highest_NQR_line_MHz": 5.79}, "Rb5": {"Vzz_1e21_V_per_m2": 1.88, "asymmetry": 0.38, "isotope": "87Rb", "quadrupole_coupling_size_MHz": 6.06, "highest_NQR_line_MHz": 3.1}, "Rb6": {"Vzz_1e21_V_per_m2": -2.91, "asymmetry": 0.73, "isotope": "87Rb", "quadrupole_coupling_size_MHz": 9.39, "highest_NQR_line_MHz": 5.09}, "Rb7": {"Vzz_1e21_V_per_m2": 2.07, "asymmetry": 0.68, "isotope": "87Rb", "quadrupole_coupling_size_MHz": 6.69, "highest_NQR_line_MHz": 3.59}, "Au1": {"Vzz_1e21_V_per_m2": -6.17, "asymmetry": 0.08, "Vzz_axis": "at 56° to its shortest bond (to Rb)", "isotope": "197Au", "quadrupole_coupling_size_MHz": 81.6, "highest_NQR_line_MHz": 40.9}, "Au2": {"Vzz_1e21_V_per_m2": -2.91, "asymmetry": 0.06, "Vzz_axis": "at 44° to its shortest bond (to Rb)", "isotope": "197Au", "quadrupole_coupling_size_MHz": 38.5, "highest_NQR_line_MHz": 19.2}, "Au3": {"Vzz_1e21_V_per_m2": -6.5, "asymmetry": 0.43, "Vzz_axis": "at 45° to its shortest bond (to Rb)", "isotope": "197Au", "quadrupole_coupling_size_MHz": 86.0, "highest_NQR_line_MHz": 44.3}, "Au4": {"Vzz_1e21_V_per_m2": 4.25, "asymmetry": 0.67, "Vzz_axis": "at 30° to its shortest bond (to Rb)", "isotope": "197Au", "quadrupole_coupling_size_MHz": 56.3, "highest_NQR_line_MHz": 30.1}, "Br": {"Vzz_1e21_V_per_m2": 0.57, "asymmetry": 0.1, "isotope": "79Br", "quadrupole_coupling_size_MHz": 4.23, "highest_NQR_line_MHz": 2.12}}}, "ground_state": {"method": "r²SCAN", "program": "dft", "energy_above_hull_meV_per_atom": 65, "magnetic_order": "none"}, "notes_on_the_results": {"notes": ["At Au1, a coarser mesh of k-points changes the gradient by 8%.", "At Au2, a coarser mesh of k-points changes the gradient by 11%.", "By Löwdin's projections in the DFT code, Au1's d orbitals hold 9.96 electrons, and dxy + dx²−y² − (dxz + dyz)/2 − dz² is 0.00, with z along the axis of Vzz; Au3's d orbitals hold 9.96 electrons, and dxy + dx²−y² − (dxz + dyz)/2 − dz² is 0.00, with z along the axis of Vzz; Au4's d orbitals hold 9.95 electrons, and dxy + dx²−y² − (dxz + dyz)/2 − dz² is 0.00, with z along the axis of Vzz. These counts move charge from anions to cations, so they compare only between sites with like neighbours, and to about 0.03 electron. A positive imbalance makes Vzz more positive, but uneven p orbitals, which aren't counted, often outweigh it.", "The gradient at Au1, Au2, Au3 and Au4 is less sure than the known error says. Those of linear gold(I) were 11 to 38% too small, and those of square-planar gold(III) up to 1.9 mm/s off, most of all where the measured one is near zero.", "At Rb1, Rb2, Rb3, Rb4, Rb5, Rb6, Rb7 and Br, a coarser mesh of k-points may change the gradient by up to a quarter, or by 0.04 × 10²¹ V/m² where it is small."]}, "run_times": {"this_property": ["r²SCAN single point with electric field gradients (12 atoms, 400 k-points): 2.3 min on 16 vCPUs (Intel Xeon).", "r²SCAN single point with electric field gradients on a coarser k-mesh as a check (12 atoms, 180 k-points): 1.7 min on 4 vCPUs (Intel Xeon).", "r²SCAN single point (12 atoms, 192 k-points): 25 s on 16 vCPUs (AMD EPYC).", "Together these used 50 vCPU-minutes."]}}